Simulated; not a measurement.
{"property": "core-level binding energies and their shifts (XPS)", "surface": "hydroxylated MgO(111), with 13.1 bridging OH per nm²", "species": "Hacac (acetylacetone (enol)), after a reaction on the surface. It is split into C5H7O2 (with no bond to the surface) and H (bonded to the surface's O). Within the adsorbate 1 O–H bond opened.", "structure_from": "r²SCAN+rVV10 in our DFT code relaxed it, after a search with a learned potential. That search was for the whole adsorbate and met this product on the way, so other products may lie lower, and the barrier to it wasn't calculated. In that functional it lies at -0.73 eV from the clean slab and the free adsorbate.", "series": ["Core levels of the products of the adsorption of Hacac on hydroxylated crystalline oxides, changing the oxide"], "slab": "The slab was cut from the bulk crystal, with 3 layers of Mg, of which the lowest is held. Both its outer planes are of OH. Here its cell has 32 H, 50 O, 36 Mg and 5 C in all, on 0.91 nm², which makes 1.09 of the added species per nm².", "definition": "A binding energy is the energy that takes one electron out of that atom's core shell, with the other electrons relaxed and the nuclei held, as in the main line of an X-ray photoelectron spectrum (XPS). It counts from the clean face's vacuum level, with the substrate's own lines held where they are on the clean face, as spectra are aligned in practice. A measured spectrum counts from the sample's Fermi level, and so lies several eV lower, so it's the distances between the lines here, the substrate's included, that compare with one. A shift is this line less the other, so that a positive one is a higher binding energy. Its initial-state part is the change in the depth of the shell's Kohn–Sham level without a hole, and its final-state part is the rest, which is negative where the hole is better screened. Satellites, multiplets and vibrations are left out.", "method": "Plane-wave PAW DFT in VASP 6.6.1, in r²SCAN, HSE06 and PBEsol, all on that one structure, with a cutoff of 450 eV, real-space projectors, Gaussian smearing of 0.05 eV, the Γ point, and the Coulomb kernel cut off across the vacuum. The PAW files are H, O, Mg_GW and C. Each energy is the difference of two self-consistent total energies, with and without the hole (ΔSCF). The hole is spherical and has no spin, and the rest of the core is frozen. The runs have no spin. The electron leaves the slab. Our own classical correction turns the thin slab, with a hole in every cell, into a thick solid with one hole. It treats the hole as a charge in a layered dielectric (after Komsa and Pasquarello, Phys. Rev. Lett. 110, 095505, 2013), whose permittivity is the slab's own answer to a field in r²SCAN. With a hole the bands' fillings are held, with few or no empty bands, so VASP's warnings of too few bands and of their order are expected. The energy is minimised until a step gains under 3 meV, or for at most 16 steps (twice, if those still gain over 30), in PBEsol from the ground state's orbitals, and then in each other functional from the last one's. That aims at the state which grows out of the ground state, though where the hole pulls an empty level down, electrons can drift into it. Charges are Bader's, from critic2, and count the hole's own. They're only a rough guide to a shift, since a hole makes its atom's basin swell, and the border between two atoms of one element moves easily. So a species' gain of Bader electrons overstates what the hole draws from the slab, most of all where its atom is bonded to the surface. A bond here is a distance within about 0.4 Å of the sum of two covalent radii.", "scale": "The calculation gives only differences, so each functional is made to match one measured line of each element, which no shift depends on: O 1s at 539.9 eV in H2O gas (as given by Ozaki et al., 2016); C 1s at 290.84 eV in CH4 gas (as given by Wang and Chong, 2025); Mg 2p3/2 at 49.5 eV from the Fermi level in magnesium (as given by the X-Ray Data Booklet), with HSE06 made to match r²SCAN on MgCp2 gas instead. ", "known_errors": "Our lab check was on OH, water and small molecules on oxides, half of them on TiO₂. r²SCAN missed 14 measured shifts between two lines of one element in one sample by 0.30 eV on average, or 11% of their mean size (HSE06 by 0.31 eV and PBEsol by 0.29 eV), and by 1.1 at most, and had the right sign in 14 of the 14 of 0.2 eV or more. It missed 4 distances between lines of unlike elements by 0.34 eV on average, or 0.16% (HSE06 by 0.26 eV and PBEsol by 0.53 eV), and by 0.5 at most. That met our own marks. The scale of Mg is set in a metallic crystal, and carries over to other materials less well. On such scales r²SCAN's binding energies of gases were off from measurements by -0.1 to +0.1 eV for Sn, -1.2 to -0.3 eV for Ti, -1.1 to -0.3 eV for Cr, +0.3 to +0.4 eV for Fe and +0.2 to +0.9 eV for Co (at most 0.3%), and no other element was tested. A distance between such a line and another element's has that error too, and shifts between like compounds should be surer. On the molecules by which we chose the PAW files, r²SCAN's shifts differed on average from those of all-electron PySCF, whose whole core relaxes, by 0.03 eV for O (2%; 8 molecules; 0.05 eV in the final-state part alone), 0.05 eV for C (1%; 10 molecules; 0.03 eV in the final-state part alone) and 0.29 eV for Mg (12%; 4 molecules; 0.07 eV in the final-state part alone). In tests on a few insulators and semiconductors, a line moved by 0.03 eV on average and 0.16 at most with the holes twice as far apart, at the same coverage (21 holes, in PBEsol); by 0.03 eV on average and 0.10 at most with a thicker slab (9 holes, in PBEsol); by 0.01 eV on average and 0.08 at most with a finer k-mesh (15 holes, in PBEsol); by 0.03 eV on average and 0.13 at most with a cutoff of 600 eV and exact projectors (9 holes, in r²SCAN). Between our thin slabs of one compound, the distance of the substrate's own lines from each other varies by up to about 0.4 eV (0.7 in SrTiO₃). No shift of a surface species from a free molecule was checked against measurements, and such a one also has the error of the face's vacuum level. The lines are for this coverage, and include the field of the species in the other cells. In three PBEsol tests outside metals, a quarter of the coverage moved a line by 0.14 to 0.37 eV, or 14 to 27% of the species' change to the vacuum level. A line also depends on its structure: bonds 0.02 Å shorter moved one molecule's Hf 4f by 0.22 eV.", "substrate": {"about": "Its own lines are of a hole on one atom near the clean slab's middle, which is only 3 Å under its outermost atoms, moved by their initial-state shifts to the mean of that element's atoms there.", "binding_energy_eV": {"Mg 2p3/2": {"r²SCAN": 51.51, "HSE06": 51.55, "PBEsol": 51.35}, "O 1s": {"r²SCAN": 532.23, "HSE06": 532.09, "PBEsol": 532.36}}, "electronic_permittivity_in_the_slab's_middle_in_r²SCAN": 2.9, "change_of_the_vacuum_level_from_the_clean_face's_in_r²SCAN_eV": 1.08}, "lines": [{"line": "O 1s", "atom": "O1", "which_is": "O in C5H7O2 (which has no bond to the surface), bonded to C", "atoms_like_it_with_itself": 2, "bond_lengths_ang": {"C": [1.26]}, "hydrogen_bonds": ["accepted from O, 1.60 Å from the H", "accepted from O, 2.00 Å from the H"], "height_over_the_clean_face's_outermost_heavy_atom_ang": 2.3, "binding_energy_eV": {"r²SCAN": 534.46, "HSE06": 534.36, "PBEsol": 534.57}, "shifts": [{"from": "the substrate's own line", "eV": {"r²SCAN": 2.23, "HSE06": 2.27, "PBEsol": 2.21}, "initial-state_part_in_r²SCAN_eV": 2.21, "final-state_part_in_r²SCAN_eV": 0.02}, {"from": "free Hacac's O bonded to C", "eV": {"r²SCAN": -2.75, "HSE06": -2.83, "PBEsol": -2.76}, "initial-state_part_in_r²SCAN_eV": -1.74, "final-state_part_in_r²SCAN_eV": -1.01}], "in_r²SCAN": {"bader_charge_without_and_with_the_hole_e": [-1.24, -0.74], "species'_gain_of_bader_electrons_with_the_hole": 0.11, "range_of_the_like_atoms'_initial-state_shifts_from_this_one_eV": [0.0, 0.07], "correction_for_the_hole's_images_already_included_eV": 3.58}}, {"line": "C 1s", "atom": "C2", "which_is": "C in C5H7O2 (which has no bond to the surface), bonded to O and 2 C", "atoms_like_it_with_itself": 2, "bond_lengths_ang": {"O": [1.26], "C": [1.41, 1.51]}, "height_over_the_clean_face's_outermost_heavy_atom_ang": 3.1, "doubt": "Its energy was slow to settle, probably as electrons drifted into a level that the hole pulls down. So every functional's value may include some or all of that transfer, and a measured line may be split, or lie higher. ", "binding_energy_eV": {"r²SCAN": 290.18, "HSE06": 290.35, "PBEsol": 290.16}, "shifts": [{"from": "free Hacac's C bonded to O and 2 C (the mean of 2 such atoms, at 292.87 eV in r²SCAN)", "eV": {"r²SCAN": -2.68, "HSE06": -2.69, "PBEsol": -2.69}, "initial-state_part_in_r²SCAN_eV": -1.69, "final-state_part_in_r²SCAN_eV": -0.99}], "in_r²SCAN": {"bader_charge_without_and_with_the_hole_e": [0.81, -0.32], "species'_gain_of_bader_electrons_with_the_hole": 0.12, "correction_for_the_hole's_images_already_included_eV": 3.63}}, {"line": "C 1s", "atom": "C3", "which_is": "C in C5H7O2 (which has no bond to the surface), bonded to H and 2 C", "atoms_like_it_with_itself": 1, "bond_lengths_ang": {"H": [1.08], "C": [1.41, 1.41]}, "height_over_the_clean_face's_outermost_heavy_atom_ang": 3.4, "binding_energy_eV": {"r²SCAN": 287.44, "HSE06": 287.41, "PBEsol": 287.55}, "shifts": [{"from": "free Hacac's C bonded to H and 2 C", "eV": {"r²SCAN": -2.7, "HSE06": -2.75, "PBEsol": -2.69}, "initial-state_part_in_r²SCAN_eV": -1.73, "final-state_part_in_r²SCAN_eV": -0.97}], "in_r²SCAN": {"bader_charge_without_and_with_the_hole_e": [0.03, -1.23], "species'_gain_of_bader_electrons_with_the_hole": 0.09, "correction_for_the_hole's_images_already_included_eV": 3.66}}, {"line": "C 1s", "atom": "C4", "which_is": "C in C5H7O2 (which has no bond to the surface), bonded to 3 H and C", "atoms_like_it_with_itself": 2, "bond_lengths_ang": {"H": [1.09, 1.09, 1.09], "C": [1.51]}, "height_over_the_clean_face's_outermost_heavy_atom_ang": 3.8, "binding_energy_eV": {"r²SCAN": 288.65, "HSE06": 288.68, "PBEsol": 288.63}, "shifts": [{"from": "free Hacac's C bonded to 3 H and C (the mean of 2 such atoms, at 291.05 eV in r²SCAN, which lie from 290.88 to 291.21)", "eV": {"r²SCAN": -2.4, "HSE06": -2.41, "PBEsol": -2.41}, "initial-state_part_in_r²SCAN_eV": -1.54, "final-state_part_in_r²SCAN_eV": -0.86}], "in_r²SCAN": {"bader_charge_without_and_with_the_hole_e": [0.04, -1.09], "species'_gain_of_bader_electrons_with_the_hole": 0.07, "correction_for_the_hole's_images_already_included_eV": 3.73}}, {"line": "O 1s", "atom": "O5", "which_is": "surface O bonded to 2 H and 3 Mg", "atoms_like_it_with_itself": 1, "bond_lengths_ang": {"H": [1.01, 1.02], "Mg": [2.17, 2.19, 2.34]}, "hydrogen_bonds": ["donated to O, 1.60 Å from the H", "donated to O, 1.54 Å from the H"], "height_over_the_clean_face's_outermost_heavy_atom_ang": 0.3, "binding_energy_eV": {"r²SCAN": 535.76, "HSE06": 535.67, "PBEsol": 535.66}, "shifts": [{"from": "the substrate's own line", "eV": {"r²SCAN": 3.53, "HSE06": 3.58, "PBEsol": 3.3}, "initial-state_part_in_r²SCAN_eV": 2.8, "final-state_part_in_r²SCAN_eV": 0.73}], "in_r²SCAN": {"bader_charge_without_and_with_the_hole_e": [-1.46, -0.89], "correction_for_the_hole's_images_already_included_eV": 3.33}}], "agreement_of_the_functionals": {"shifts_whose_sign_they_agree_on": 6, "shifts_whose_sign_they_disagree_on": 0, "their_mean_span": "0.08 eV, or 3% of the shifts' mean size"}, "clean_face's_top_atoms'_binding_energies_in_r²SCAN_eV": ["O bonded to H and 3 Mg, 0.0 Å deep: 534.41", "O bonded to 6 Mg, 2.3 Å deep: 532.23"], "structure": {"about": "In Å, with z along the outward normal. The atoms with lines are numbered, and the rest of the species and the slab's nearest atoms follow.", "cell_ang": [[10.276, 0.0, 0.0], [-5.138, 8.899, 0.0], [0.0, 0.0, 23.0]], "atoms": ["O1 0.00 0.00 0.00", "C2 -0.67 0.73 0.78", "C3 -0.43 2.09 1.10", "C4 -1.87 0.07 1.43", "O5 0.98 1.18 -2.06", "C 0.67 2.90 0.74", "C 0.75 4.27 1.38", "O 1.61 2.61 -0.06", "H -1.54 -0.83 1.95", "H -2.56 -0.25 0.65", "H -2.39 0.72 2.13", "H -1.12 2.53 1.80", "H 0.68 5.03 0.59", "H -0.02 4.46 2.12", "H 1.74 4.39 1.83", "H 0.56 0.56 -1.39", "H 1.32 1.81 -1.34", "H -1.38 -0.30 -1.42", "H 1.23 4.04 -1.44", "Mg 1.90 -0.25 -3.42", "Mg -0.73 1.27 -3.42", "H 3.40 2.80 -1.40", "Mg 1.89 2.79 -3.50", "H 0.93 -1.65 -1.38", "H -1.47 2.68 -1.37", "O -1.54 -0.22 -2.36", "O 1.03 4.19 -2.36", "O 1.01 -1.67 -2.33", "H -4.11 -1.72 -1.37", "H 3.49 -0.19 -1.38", "O 3.57 -0.22 -2.33", "H -4.10 1.27 -1.37", "O -1.54 2.73 -2.32", "O 3.52 2.73 -2.34", "O 0.17 -0.20 -4.60", "H -1.56 5.70 -1.37", "O 2.71 1.26 -4.60", "O 0.17 2.73 -4.60", "H -1.54 -3.17 -1.38"]}, "run_times": ["the ground state of a slab in VASP, in PBEsol and then r²SCAN and then HSE06, with its answer to a field (123 atoms): 584 s on 16 vCPUs (AMD EPYC).", "a core hole of a slab in VASP, in PBEsol and then r²SCAN and then HSE06, 5 runs (123 atoms): 323 to 438 s each on 16 vCPUs (AMD EPYC, Intel Xeon)."]}